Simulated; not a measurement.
{"formula": "CeIn3", "space_group": "Pm-3m", "property": "relaxed structure and ground state", "method": {"name": "PBE+D3", "program": "dft", "in_general": "The crystal is relaxed with density functional theory in a plane-wave PAW code, using PBE+D3, with spin. That is PBE, a GGA functional, with the D3(BJ) correction for dispersion forces. DFT starts from a learned potential's guess (PET-MAD or PET-OMat) where that lies near the starting structure, and from the starting structure too where the guess goes far. A few collinear magnetic orders are tried wherever a moment survives, and the relaxation keeps the starting symmetry unless such an order lowers it. All this is at 0 K, for perfectly ordered crystals, without zero-point energy, spin–orbit coupling or a Hubbard U."}, "notes": ["Ce's 4f electrons are in the valence. Functionals often place such levels poorly, and we haven't tested PBE+D3 on them."], "values": {"volume_Å3_per_atom": 25.07, "density_g_per_cm3": 8.02, "formation_energy_eV_per_atom": -0.425, "band_gap_eV": 0.0, "magnetic_order": "antiferromagnetic", "net_spin_moment_μB_per_formula_unit": 0.0, "largest_atomic_spin_moment_μB": 0.72}, "structure": {"cell": {"a": 4.646}, "sites": [["Ce", "1a", 0, 0, 0], ["In", "3c", 0, 0.5, 0.5]], "relaxed_in": "PBE+D3", "starting_structure": "a measured one from the Crystallography Open Database", "before_relaxation": {"space_group": "Pm-3m", "cell": {"a": 4.691}, "sites": [["Ce", "1a", 0, 0, 0], ["In", "3c", 0, 0.5, 0.5]]}}, "measured": ["Measured at an unlisted temperature: a = 4.691 Å (Moshopoulou et al., Acta Crystallographica B, 2006; COD 2100455). The relaxed volume is 2.9% smaller."], "notes_on_the_results": {"notes": ["Relaxed CeIn₃: space group Pm-3m, 4 atoms in the primitive cell, 25.07 Å³ per atom, 8.02 g/cm³", "Neighbours: Ce has 12 In at 3.29 Å [cuboctahedron]. In has 4 Ce at 3.29 Å and 8 In at 3.29 Å [cuboctahedron].", "Formation energy: −0.425 eV per atom, from fcc Ce (space group Fm-3m) and fcc In (space group Fm-3m, not its usual form).", "Magnetism: antiferromagnetic, with no net moment. Spins are opposed in 1/3 of the Ce–Ce pairs at 4.65 Å and in 2/3 at 6.57 Å. The spins form alternating (100) layers, 4.6 Å apart. The moments within atomic spheres, whose radii are about 0.4 of each atom's shortest bond and so grow with it, are Ce ±0.72 μB.", "This is the lowest state found from five collinear starts. On the structure relaxed from parallel spins, rougher runs with fewer k-points give the states these energies in meV per Ce, by the share of Ce–Ce pairs that are opposed: this order (1/3 at 4.65 Å), −5.3; 2/3 at 4.65 Å, −1.5; parallel, 0; all at 4.65 Å, +3.4. With the full k-points, and relaxed only where that promised a gain, this state lies 7.6 meV per Ce below parallel spins. This order promised next to none, so its structure is the one to which the parallel start relaxed. The list leaves out the state without moments, which lies at +21.", "Band gap (PBE+D3): none, so it is a metal. The density of states at the Fermi level, averaged over about 0.1 eV, is 1.56 per eV per atom."]}, "run_times": {"this_calculation": ["PBE+D3 single point, 8 runs: from 2 s (4 atoms, 500 k-points, light settings) to 69 s (8 atoms, 250 k-points, spin-polarised, light settings) on 4 vCPUs, summing to 3.0 min.", "PBE+D3 relaxation, 2 runs (4 atoms, spin-polarised, 4 steps): 12 s (500 k-points) and 75 s (2,000 k-points) on 4 vCPUs.", "PBE+D3 single point with band energies (8 atoms, 1,000 k-points, bands at 121 k-points, spin-polarised): 32 s on 16 vCPUs (AMD EPYC).", "s-dftd3, D3 dispersion energies at several volumes (4 atoms): 1 s on 4 vCPUs (AMD EPYC).", "Together these used 26 vCPU-minutes."]}}